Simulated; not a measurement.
{"formula": "CuN3", "space_group": "I4_1/amd", "property": "the band gap in LAK, TASK, mTASK or HLE17, semilocal stand-ins for a hybrid", "method": {"name": "a meta-GGA made for gaps, starting from the crystal as relaxed in r²SCAN", "program": "VASP 6.6.1", "settings": {"functional": "TASK"}, "run_in": "TASK", "in_general": "Each meta-GGA is self-consistent on the ground state's structure and magnetic order, without spin–orbit coupling. In our tests against measured gaps, mean errors for s–p semiconductors and wide-gap insulators were: TASK +0.1 and −0.5 eV, mTASK +0.4 and +0.5, LAK −0.2 and −2.4, HLE17 −0.3 and −1.7, and r²SCAN −0.6 and −2.5. All were low for oxides with empty d shells, and TASK averaged −0.7 in oxides and fluorides. VASP gives the levels, and our own scripts find the band edges. Any check in GPAW calls Libxc through a wrapper of our own for LAK and HLE17, and makes some of its PAW files afresh."}, "values": {"band_gap_in_TASK_in_eV": 1.68, "excess_of_the_least_direct_gap_over_the_band_gap_in_TASK_in_eV": 0}, "structure": {"origin_choice": 2, "cell": {"a": 8.355, "c": 5.779}, "sites": [["Cu", "8c", 0, 0, 0], ["N", "8d", 0, 0, 0.5], ["N", "16h", 0, 0.0562, 0.6864]], "relaxed_in": "r²SCAN", "starting_structure": "a measured one from the Crystallography Open Database"}, "notes_on_the_results": {"notes": ["Band gap in TASK, by VASP, on the structure that r²SCAN gave: 1.68 eV, direct, at Γ.", "Band gap in r²SCAN itself, by our DFT code in the ground state: 1.38 eV, direct, at Γ."]}, "run_times": {"this_calculation": ["VASP, TASK ground state and band-edge search (16 atoms, 45 k-points): 4.4 min on 16 vCPUs (AMD EPYC)."]}}